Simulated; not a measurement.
{"formula": "NaBaPdH3", "space_group": "P6_3/mmc", "property": "doping limits", "method": {"name": "r²SCAN supercells of the charged native defects, at one k-point, corrected for their size, and set against HSE06's band edges", "program": "VASP 6.6.1, with our DFT code for the band edges and the permittivity, and pydefect 0.10.1 for the correction", "known_error": "Where two crystals' limits differed by 0.75 eV or more, the one with the lower value had reached the higher measured carrier density in 26 of 26 p-type pairs, mostly against three oxides, and 36 of 47 n-type ones, and in wide gaps the limits can be too hopeful by 0.7 eV or more."}, "notes": ["A limit is the Fermi level at which the first of these native defects costs nothing, and says nothing of whether a dopant dissolves or is shallow.", "The remaining notes are on the crystal's structure and ground state.", "The gap in r²SCAN is typically 20 to 30% too narrow, by our tests."], "structure": {"cell": {"a": 6.066, "c": 6.055}, "sites": [["Na", "2a", 0, 0, 0], ["Ba", "2c", "1/3", "2/3", 0.25], ["Pd", "2d", "1/3", "2/3", 0.75], ["H", "6h", 0.8312, 0.6624, 0.25]], "relaxed_in": "r²SCAN", "starting_structure": "a measured one from the Crystallography Open Database"}, "values": {"host_band_gap_eV": 2.34, "p_type_limit_above_valence_band_eV": 0.75, "n_type_limit_below_conduction_band_eV": 0.32, "growth_for_these_limits": "the one that needs the least gas"}, "ground_state": {"method": "r²SCAN", "program": "our DFT code", "energy_above_hull_meV_per_atom": 0, "magnetic_order": "none"}, "notes_on_the_results": {"notes": ["The limits are from vacancies of Na, Ba, Pd and H; interstitial Na, Ba, Pd and H; the antisites Na on Pd, Na on H, Ba on Na, Ba on Pd, Ba on H, Pd on Na, Pd on Ba, Pd on H, H on Na, H on Ba, H on Pd and Na on Ba. Net charges are in brackets, with any spin. The elements' usual charges are no guide here, so each is taken with its electrons paired at growing charges of both signs, up to one that is too great for it, and beyond 4 only as far as its ions' full charges lead. One that involves only Na or Ba keeps its usual charge, though. Unpaired electrons are tried where one of those states has a level for them. A listed state needn't be the defect's stable one anywhere in the gap, and at a high charge may include carriers that the host traps beside it. A defect that rebuilds its bonds in a way that wasn't calculated may cost less, which would make a limit too hopeful. The supercell has 72 atoms, and its images lie 10.5 Å apart. There, at one mean-value k-point, away from Γ, VASP relaxed 147 defect structures with PBEsol, and then, with r²SCAN, each defect's best at each charge that it held. A relaxation stops, often at its first step in the second functional, once it is predicted to gain under 4 meV more in the first or 8 meV in the second, and that gain is counted. One that runs out of steps may have up to 50 meV left. The size correction (after Kumagai and Oba) uses a static permittivity of 12.8 to 17.0 by axis.", "Aligned by the mean electrostatic potential, HSE06's valence-band top lies 0.44 eV below r²SCAN's, and its conduction-band bottom 0.12 eV above r²SCAN's, whose gap is 1.78 eV with the supercell's settings. The chemical potentials are bounded by the crystal's competing phases, calculated in our DFT code with r²SCAN at 0 K, and by H₂ at 1000 K and 1 bar, with free energies from CODATA and the NIST-JANAF tables. Any lower form of its own formula is ignored.", "p-type limit: 0.75 eV, counted from the valence-band top into the gap. With the Fermi level there, the H vacancy (+) costs nothing. This is with chemical potentials, counted from the elements at 0 K, of −0.04 eV for Na, −0.86 eV for Ba, −0.54 eV for Pd and −0.54 eV for H, in equilibrium with solid Ba₂PdH₄ from the Materials Project, solid BaPd₂ from the Materials Project and solid NaH from the Materials Project. By these energies the crystal can't form from H₂ at 1000 K and 1 bar (−0.71 eV for H), so the growth that needs the least of that gas is taken, whether or not it is the best. For p-type doping it is usually the worst.", "In that growth, with the Fermi level at the valence-band top, the formation energies, in the order in which the donors would pin it, are −0.75 eV for the H vacancy (+), −0.76 eV for Pd on Na (3+), −0.47 eV for Na on H (2+), −0.36 eV for Pd on Na (2+, spin 1/2), −0.15 eV for interstitial H (+), −0.08 eV for Pd on Na (+), −0.05 eV for Ba on Na (+), −0.01 eV for Na on Pd (+), 0.37 eV for Ba on H (3+), 0.19 eV for interstitial Na (+), 0.48 eV for interstitial Pd (2+), 0.82 eV for Ba on Pd (2+), 0.96 eV for interstitial Ba (2+), 1.99 eV for H on Ba (4+, spin 1/2), 0.52 eV for H on Pd (+), 0.52 eV for Pd on H (+), 1.71 eV for H on Ba (3+), 0.62 eV for Na on H (+, spin 1/2), 2.48 eV for Pd on Ba (4+), 2.09 eV for Pd on Ba (3+, spin 1/2), 1.43 eV for H on Ba (2+, spin 1/2), 1.63 eV for H on Na (2+, spin 1), 1.74 eV for Ba on H (2+, spin 1/2), 1.97 eV for Pd on Ba (2+), 1.20 eV for interstitial Pd (+, spin 1/2), 1.68 eV for H on Ba (+), 1.74 eV for H on Na (+, spin 1/2), 2.49 eV for interstitial Ba (+, spin 1/2), 2.71 eV for Pd on Ba (+, spin 1/2) and 3.07 eV for Ba on H (+, spin 1). Where a defect costs more at a greater charge, by these energies it never takes that charge with the Fermi level in the gap. For Ba on Pd (+), a lower form of Pd on Ba (4+) and a lower form of H on Ba (3+) there is only a rough estimate from PBEsol, by which each would pin the Fermi level later. Around the H vacancy (+), its nearest Pd (at first 1.73 Å away) moves about 0.4 Å outwards.", "n-type limit: 0.32 eV, counted from the conduction-band bottom into the gap. With the Fermi level there, the Na vacancy (−) costs nothing. This is in the same growth.", "In that growth, with the Fermi level at the conduction-band bottom, the formation energies, in the order in which the acceptors would pin it, are −0.32 eV for the Na vacancy (−), −0.12 eV for Na on Ba (−), 0.08 eV for the H vacancy (−), 0.28 eV for H on Ba (3−), 0.52 eV for H on Na (2−), 0.56 eV for Pd on Ba (2−), 0.29 eV for interstitial H (−), 0.60 eV for H on Ba (2−, spin 1/2), 0.63 eV for the Ba vacancy (2−), 0.32 eV for Pd on Na (−), 1.85 eV for Pd on Ba (4−), 1.40 eV for Pd on Ba (3−, spin 1/2), 0.78 eV for H on Pd (−), 0.92 eV for H on Ba (−), 1.11 eV for Pd on H (−), 1.49 eV for H on Na (−, spin 1/2), 1.64 eV for Pd on Ba (−, spin 1/2), 1.73 eV for the Ba vacancy (−, spin 1/2), 4.86 eV for Ba on Pd (2−) and 4.60 eV for Ba on Pd (−, spin 1/2). Where a defect costs more at a greater charge, by these energies it never takes that charge with the Fermi level in the gap. For a lower form of Ba on Pd (2−), Ba on H (−) and Ba on H (3−) there is only a rough estimate from PBEsol, by which each would pin the Fermi level later. Around the Na vacancy (−), its 6 nearest H (at first 2.33 Å away) move about 0.1 Å outwards.", "The Pd vacancy (2+), the Pd vacancy (+), the H vacancy (3+), the H vacancy (2+), interstitial Na (2+), interstitial Pd (4+), interstitial Pd (3+), interstitial H (3+), interstitial H (2+), Na on Pd (3+), Na on Pd (2+), Na on H (4+), Na on H (3+), Ba on Pd (4+), Pd on H (3+), Pd on H (2+), H on Na (4+), H on Na (3+), H on Pd (3+) and H on Pd (2+) are left out, since each doesn't hold that charge here, and takes electrons from the valence band or from distant atoms. The Pd vacancy (2−), the H vacancy (3−), the H vacancy (2−), interstitial Pd (2−), interstitial Pd (−), interstitial H (3−), interstitial H (2−), Na on Pd (−), Na on H (2−), Ba on Pd (4−), Pd on Na (3−), Pd on Na (2−), Pd on H (3−), Pd on H (2−), H on Na (4−), H on Na (3−), H on Pd (3−) and H on Pd (2−) are left out, since each doesn't hold that charge here, and gives electrons to the conduction band or to distant atoms. Whether a defect holds a charge was tested only in PBEsol or r²SCAN, so a state that is left out might be held with the Fermi level between r²SCAN's band edge and HSE06's. A hole or an electron in a wide orbital that is made of a band's own states is taken to move with that band's edge from r²SCAN to HSE06. The formation energies above include that change, which is 0.12 eV for Ba on H (2+, spin 1/2), 0.44 eV for H on Na (2+, spin 1) and 0.44 eV for H on Na (+, spin 1/2)."]}, "run_times": {"this_property": ["Our DFT code, r²SCAN single point (12 atoms, 4×4×4 k-mesh): 4 s on 4 vCPUs (AMD EPYC).", "Our DFT code, HSE06 single point with band energies (12 atoms, 4×4×4 k-mesh, bands at 4 k-points): 53 s on 16 vCPUs (Intel Xeon).", "Our DFT code, r²SCAN single point with band energies (12 atoms, 5×5×5 k-mesh, bands at 4 k-points): 11 s on 4 vCPUs (Intel Xeon).", "Our DFT code, r²SCAN DFPT Γ-point phonons, permittivity and Born charges with their ground state (12 atoms, 5×5×5 k-mesh, further k-points of its own for the field's response): 29 s on 16 vCPUs (Intel Xeon).", "Our DFT code, r²SCAN DFPT Γ-point phonons with their ground state (12 atoms, 7×7×7 k-mesh): 37 s on 16 vCPUs (Intel Xeon).", "pydefect, finite-size charge corrections, 199 runs: 2 to 3 s each on 4 vCPUs (AMD EPYC), summing to 7.8 min.", "Its runs, timed or not, include those on the perfect crystal, and any on an element, but not those behind its hull of competing phases."]}}